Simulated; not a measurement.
{"formula": "YZrAg6", "space_group": "Pmm2", "property": "relaxed structure and formation energy", "method": {"name": "r²SCAN", "program": "dft", "known_error": "On alloys and other crystals with few anions or none in our tests, it missed measured formation enthalpies by 0.05 eV per atom and volumes by 1.5% on average. Its competing phases and elements may have used any of our builds. Put on one zero, their energies agreed within 0.13 meV per atom in nine of ten, but about one magnetic run in fifty ended in another state."}, "notes": ["A learned potential took the relaxation's first steps, and DFT finished it. No distortion of lower symmetry was looked for, except any that an order of spins or orbitals brings, so the crystal may be unstable against one.", "The hull is built from a list of measured and predicted phases of these elements, in the same method. Most of those were relaxed by a learned potential and then loosely by DFT, which in a few left the potential's cell as it was.", "In our tests the cohesive energies of 22 transition metals missed by 0.4 eV per atom on average, and a compound carries its elements' errors in proportion.", "The states at the Fermi level are averaged over about 0.1 eV.", "A label such as Ag1 counts that element's sites, in the structure's order.", "The formation energy is relative to hcp Y (ferromagnetic in r²SCAN, unlike the real metal; the moments lower that metal by about 40 meV per Y atom), ω-Zr (lower in r²SCAN than its usual form) and fcc Ag.", "Our list of phases has no other structure of this formula, so none was compared."], "structure": {"cell": {"a": 4.912, "b": 6.16, "c": 5.065}, "sites": [["Y", "1a", 0, 0, 0], ["Zr", "1d", 0.5, 0.5, 0.3131], ["Ag", "1b", 0, 0.5, 0.9887], ["Ag", "1c", 0.5, 0, 0.3483], ["Ag", "2g", 0, 0.2664, 0.4939], ["Ag", "2h", 0.5, 0.258, 0.8188]], "relaxed_in": "r²SCAN", "before_relaxation": {"source": "a calculated one from the Open Quantum Materials Database", "space_group": "Pmm2", "cell": {"a": 4.939, "b": 6.164, "c": 5.077}, "sites": [["Y", "1a", 0, 0, 0], ["Zr", "1d", 0.5, 0.5, 0.314], ["Ag", "1b", 0, 0.5, 0.99], ["Ag", "1c", 0.5, 0, 0.3436], ["Ag", "2g", 0, 0.2642, 0.494], ["Ag", "2h", 0.5, 0.2559, 0.8193]]}}, "values": {"formation_energy_eV_per_atom": -0.14, "energy_above_hull_meV_per_atom": 29, "cohesive_energy_eV_per_atom": 3.52, "band_gap_eV": 0.0, "states_at_fermi_level_per_eV_per_atom": 0.53, "unenhanced_sommerfeld_coefficient_mJ_per_K2_per_mol_of_atoms": 1.25, "density_g_per_cm3": 8.96, "volume_Å3_per_atom": 19.16, "magnetic_order": "none", "dimensions_of_bonding": 3, "is_polar": true, "nearest_neighbours_Å": {"Ag–Ag": 2.86, "Zr–Ag": 2.91, "Y–Ag": 2.99}, "neighbours": {"Y": "12 Ag at 2.99 to 3.08 Å [anticuboctahedron]", "Zr": "12 Ag at 2.91 to 3.08 Å [anticuboctahedron]", "Ag1": "8 Ag (2 at 2.89, 2 at 2.94 and 4 at 3.00 Å), 2 Zr at 2.95 Å and 2 Y at 3.08 Å [anticuboctahedron]", "Ag2": "8 Ag (2 at 2.86, 4 at 3.04 and 2 at 3.12 Å), 2 Y at 3.02 Å and 2 Zr at 3.08 Å [anticuboctahedron]", "Ag3": "8 Ag at 2.88 to 3.28 Å, 2 Zr at 2.99 Å and 2 Y at 2.99 and 3.04 Å [anticuboctahedron]", "Ag4": "8 Ag at 2.86 to 3.18 Å, 2 Zr at 2.91 and 2.96 Å and 2 Y at 3.07 Å [anticuboctahedron]"}, "lowest_mixture_of_other_formulas": [{"formula": "Y14Ag51", "space_group": "P-6", "share_of_atoms": 0.58, "formation_energy_eV_per_atom": -0.239, "structure_is_from": "the Materials Project"}, {"formula": "ZrAg", "space_group": "P4/nmm", "share_of_atoms": 0.25, "formation_energy_eV_per_atom": -0.123, "structure_is_from": "the Materials Project"}, {"formula": "Ag", "share_of_atoms": 0.17}], "energy_above_that_mixture_meV_per_atom": 29}, "notes_on_the_results": {"notes": ["No lower state came from starting with parallel or opposed spins."]}, "run_times": {"relaxation_and_ground_state": ["The learned potential PET-MAD, first guess at the structure, which DFT may not use (8 atoms): 15 s on 4 vCPUs (AMD EPYC).", "r²SCAN single point, 8 runs (8 atoms): from 12 s (200 k-points, light settings) to 29 s (588 k-points) on 4 vCPUs (AMD EPYC), summing to 2.6 min.", "r²SCAN single point, 4 runs (16 atoms, spin-polarised, light settings): from 16 s (100 k-points) to 20 s (108 k-points) on 16 vCPUs (AMD EPYC), summing to 72 s.", "r²SCAN relaxation (8 atoms, 240 k-points, 6 steps): 13 s on 16 vCPUs (AMD EPYC).", "r²SCAN single point with band energies (8 atoms, 300 k-points, bands at 270 k-points): 20 s on 16 vCPUs (AMD EPYC).", "Together these used 39 vCPU-minutes."]}}